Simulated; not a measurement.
{"formula": "YCrBr6", "space_group": "C2", "property": "orbital make-up of the electronic states", "method": {"name": "r²SCAN+U+rVV10 (U = 1 eV on Cr), with Löwdin's projections of the states", "program": "our DFT code", "known_error": "In our tests on eleven compounds of Cr to Ni, VASP's U, which acts on other orbitals than our DFT code's, gave the d states 1 to 9 points more of the valence edge, in one made the lowest empty state another band's, and moved the d states' centre up by up to 0.4 eV and the anion's p down by up to 0.6 in the five where those were compared, while another choice of orbitals often changes a share by 10 to 60% of itself."}, "notes": ["Our DFT code projects the states on free atoms' orbitals, made orthogonal by Löwdin's method, and our own script averages over energy, so counts and shares are approximate.", "A shell's centre is the mean energy of the middle 80% of its filled states, over all its element's atoms, and its marks are the means around their 10% and 90% points. Its count includes its share of the bonds, so a formally empty shell has one too.", "Energies are from the valence-band top, and states are counted down to −17 eV. A shell may have gaps between its marks, so its centre is a mean and needn't be a level. Weight in a distant band can pull a mark far out, and the centre too.", "The U lowers the filled states of the shell that it acts on and raises the empty ones, so these figures depend on its size.", "The shares of the highest filled and the lowest empty state are means over any states that are degenerate with them. Those within 0.3 eV can differ, since a flatter band nearby can outweigh that state.", "The rest of the states lies in shells that aren't named, such as most elements' outer s, or in no orbital, as between the atoms. Most metals' empty p shells aren't projected on, so their neighbours' counts and shares take in part of that weight.", "The d shell of Y is wide enough to take in part of the neighbours' states, so its weight in the filled states can be too high.", "These states are calculated without spin–orbit coupling, which would split Br 4p.", "The remaining notes are on the crystal's structure and ground state.", "In our tests on five chlorides and bromides, the gap in r²SCAN with a U was up to 1.5 eV too narrow.", "r²SCAN+U+rVV10 can choose the wrong magnetic order, or give one to a crystal that really has none."], "caution": "The crystal's structure or ground state is in some doubt; see the notes after the results.", "values": {"filled_shells": {"Y 4d": {"electrons_per_atom": 1.7, "centre_eV": null, "lower_mark_eV": null, "upper_mark_eV": -0.8}, "Cr 3d": {"electrons_per_atom": 4.5, "centre_eV": -2.12, "lower_mark_eV": -3.7, "upper_mark_eV": -0.7}, "Br 4p": {"electrons_per_atom": 5.3, "centre_eV": -1.64, "lower_mark_eV": -3.1, "upper_mark_eV": -0.4}}, "shares_within_0.3_eV_of_the_valence_band_top_percent": {"Br 4p": 92, "Cr 3d": 6, "Y 4d": 1, "the rest": 1}, "shares_within_0.3_eV_of_the_conduction_band_bottom_percent": {"Cr 3d": 56, "Br 4p": 38, "Y 4d": 2, "the rest": 4}, "shares_of_the_highest_filled_state_percent": {"Br 4p": 94, "Cr 3d": 5, "the rest": 1}, "shares_of_the_lowest_empty_state_percent": {"Cr 3d": 60, "Br 4p": 35, "Y 4d": 1, "the rest": 5}, "other_spins_edge_below_the_valence_band_top_eV": 0.08, "other_spins_edge_above_the_conduction_band_bottom_eV": 1.41, "top_and_bottom_have_opposite_spins": false}, "structure": {"cell": {"a": 6.716, "b": 11.621, "c": 6.613, "beta": 109.57}, "sites": [["Y", "2a", 0, 0, 0], ["Cr", "2a", 0, 0.3326, 0], ["Br", "4c", 0.2266, 0.3319, 0.763], ["Br", "4c", 0.2297, 0.1809, 0.2448], ["Br", "4c", 0.2309, 0.4848, 0.2418]], "relaxed_in": "r²SCAN+U+rVV10 (U = 1 eV on Cr)", "starting_structure": "a calculated one from the Open Quantum Materials Database"}, "ground_state": {"method": "r²SCAN+U+rVV10", "program": "our DFT code", "energy_above_hull_meV_per_atom": 22, "magnetic_order": "ferromagnetic", "kind_of_order_is_decided_in_this_method": false}, "notes_on_the_results": {"notes": ["Part of Y 4d lies far down, among the s bands, which pull its lower mark down to −13.5 eV, and can pull its centre too, which comes out at −3.19 eV, so neither is given as a value.", "The remaining notes are on the crystal's structure and ground state.", "The magnetic order is undecided, since the lowest states are too close to rank with confidence.", "The gap depends on the order: in r²SCAN+U+rVV10 and on the same k-points, another state, with opposed spins and no net moment, has a gap that is 0.20 eV wider."]}, "run_times": {"this_property": ["Our DFT code, r²SCAN+U+rVV10 single point with density of states (8 atoms, 100 k-points, 900-point k-mesh for the density of states, spin-polarised): 1.8 min on 16 vCPUs (Intel Xeon)."]}}